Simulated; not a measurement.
{"formula": "Y6AsP2Te3", "space_group": "C2/m", "property": "optical response and colour of a metal", "method": {"name": "r²SCAN+rVV10", "program": "dft", "known_error": "In our tests on 21 metals, its reflectance near 633 nm missed the measured one by 4 percentage points in the median, but by 19 to 28 in copper, TiN and AuAl₂, and in an earlier test by 38 in VN."}, "notes": ["The spectrum is that of independent particles, without local fields or spin–orbit coupling. The free electrons' damping isn't calculated, but taken as 0.1 eV. The transitions between bands are smeared by 0.1 eV, and their lifetimes, which would smooth peaks and dips, are left out.", "A reflectance is a flat surface's at normal incidence, and the colour is that of its mirror reflection in daylight. They and ε are means over polarisations. The film is free-standing and has that mean ε, and the sunlight is AM1.5G. The sphere is far smaller than the wavelength, and a value for a range is a mean over photon energy.", "The lowest plasmon is taken as the first energy at which ε₁ rises through zero with an ε₂ under 2, or under 5 if that zero is sharp. The strongest peak of energy loss can lie far higher."], "values": {"unscreened_plasma_energy_of_free_electrons_eV": 3.91, "least_unscreened_plasma_energy_over_polarisations_eV": 2.76, "polarisation_of_plasmon_and_onset": "in the direction in which the crystal conducts best", "lowest_plasmon_eV": 1.45, "interband_onset_eV": null, "width_of_clear_window_above_plasmon_eV": 0.0, "reflectance_percent": {"450 nm": 29, "550 nm": 26, "633 nm": 25, "650 nm": 25}, "permittivity_at_633_nm": {"ε1": 5.4, "ε2": 5.3}, "interband_ε2": {"0.5 eV": 6.3, "0.75 eV": 4.3, "1 eV": 2.4, "1.25 eV": 1.4, "1.5 eV": 3.3, "2 eV": 5.0, "3 eV": 6.9, "5 eV": 10}, "colour_CIELAB": {"L*": 58, "a*": 0, "b*": -4, "C*": 4}, "sunlight_absorbed_by_an_opaque_piece_percent": 62, "daylight_through_a_10_nm_film_percent": 56, "width_of_hyperbolic_range_eV": 0.51, "absorption_of_a_small_sphere_in_water_um2_per_um3": {"400 to 700 nm": 11, "700 to 1350 nm": 14}, "mean_interband_ε2_from_800_to_2500_nm": 3.2}, "structure": {"cell": {"a": 7.163, "b": 12.401, "c": 7.423, "beta": 108.79}, "sites": [["Y", "4i", 0.2683, 0, 0.7877], ["Y", "8j", 0.241, 0.1695, 0.2133], ["As", "2a", 0, 0, 0], ["P", "4g", 0, 0.3331, 0], ["Te", "2d", 0, 0.5, 0.5], ["Te", "4h", 0, 0.165, 0.5]], "relaxed_in": "r²SCAN+rVV10", "starting_structure": "a calculated one from the Alexandria database"}, "ground_state": {"method": "r²SCAN+rVV10", "program": "dft", "energy_above_hull_meV_per_atom": 15, "magnetic_order": "none"}, "notes_on_the_results": {"notes": ["The free electrons' plasma energy is 3.91 eV (4.4 along a, 4.4 along b and 2.8 perpendicular to the ab plane). The plasmon is given for light polarised in the direction in which the crystal conducts best. With the transitions between bands, the lowest plasmon lies at 1.45 eV, where that polarisation's ε₁ rises through zero and ε₂, with the free electrons' part, is 2.1. With such a loss a zero counts only if its width is under a fifth of its energy, and this one's width is 0.21 eV, which depends on the assumed damping.", "Up to 8 eV, the mean ε₂ of the transitions between bands has local peaks of 6.3 at 0.6 eV, 7.0 at 1.7 eV and 11 at 4.7 eV. For light polarised in the direction in which the crystal conducts best, the ε₂ of the transitions between bands is already over 1 at 0.3 eV, the lowest energy that is looked at, so no onset is given. It is over 1 at the plasmon, so no clear window, in which it would stay under 1, opens there.", "At 633 nm, by axis, ε is 5.0 + 3.9i along b, 5.1 + 3.8i along a and 6.1 + 8.2i perpendicular to the ab plane. Depending on the polarisation, the reflectance runs from 21 to 32%, a contrast of 11 points.", "Between 0.5 and 5 eV, a small sphere of it in water absorbs with its most prominent peak at 1.31 eV, where its cross-section for each volume is 38 μm² per μm³ and ε is −3.2 + 2.4i for the polarisation that absorbs most. The sphere's plasmon needs ε₁ near −3.5 and a small ε₂.", "From 0.84 eV to 1.35 eV the crystal is hyperbolic: ε₁ is negative for one polarisation and positive for another, and in both larger in size than ε₂. The loss matters least at 0.90 eV, where ε is −17 + 6.9i along b and 3.8 + 1.6i perpendicular to the ab plane. Its lower end is set by the positive ε₁, and just beyond it ε is 1.9 + 1.9i perpendicular to the ab plane. Its upper end is set by the negative ε₁, and just beyond it ε is −2.1 + 2.2i along b."]}, "run_times": {"this_property": ["r²SCAN+rVV10 single point with independent-particle optics (12 atoms, 192 k-points, 187 bands, k·p interpolation between the k-points): 87 s on 16 vCPUs (AMD EPYC)."]}}